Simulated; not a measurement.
{"material": "amorphous Si₅₇H₄₃ at 1.706 g/cm³", "nominal_atomic_percent": {"H": 43.0, "Si": 57.0}, "how_its_cells_were_made": "Learned potentials (NEPs) cooled 6 melts of about 144 atoms (starting temperature 2100 to 2400 K) at 4.7 to 75 K/ps, at the stated density. Of several coolings of each, the amorphous one of lowest energy was annealed by the learned potential PET-MAD. The amorphous ones were 6 from NEP89. VASP, in r²SCAN+rVV10 without spin, then relaxed each glass's atoms at 0 K. Springs hindered gas molecules from forming while it was hot. The density is an input. So fast a quench leaves far more dangling bonds than a real film has, and the composition may really crystallise or unmix.", "cell": "Number 4 of 6. One cell's values scatter about the glass's.", "atoms_in_the_cell": {"H": 62, "Si": 82}, "structure": {"method": "A learned potential's quench, last relaxed in r²SCAN+rVV10 by our DFT code.", "cubic_cell_side_angstrom": 13.205, "positions_angstrom": {"H": [[12.81, 0.21, 0.78], [1.82, 12.98, 9.51], [2.9, 5.84, 3.13], [2.06, 10.58, 6.72], [10.33, 7.03, 2.38], [11.2, 3.67, 0.21], [2.14, 10.35, 9.75], [11.87, 12.85, 11.12], [7.89, 6.73, 5.67], [10.56, 2.32, 3.34], [12.38, 6.2, 3.12], [7.45, 3.55, 2.95], [1.08, 3.6, 11.03], [5.64, 0.23, 1.45], [8.25, 5.78, 2.46], [4.71, 4.69, 4.44], [12.77, 1.42, 2.76], [3.35, 6.79, 9.4], [0.28, 7.18, 11.47], [1.08, 9.43, 11.75], [8.57, 4.37, 0.1], [3.42, 1.58, 9.51], [0.49, 2.98, 8.57], [10.82, 0.93, 1.71], [3.27, 6.59, 11.81], [10.87, 6.87, 8.29], [8.18, 6.94, 10.04], [0.48, 8.74, 6.03], [11.43, 4.37, 9.49], [8.65, 2.01, 1.61], [10.42, 0.92, 10.47], [2.9, 8.01, 1.71], [3.26, 9.09, 11.95], [6.96, 2.34, 12.54], [0.97, 8.45, 9.18], [6.22, 6.17, 1.18], [3.49, 4.48, 9.17], [1.55, 4.55, 0.34], [4.77, 9.47, 1.79], [1.11, 2.55, 1.59], [12.24, 8.62, 7.91], [0.55, 1.28, 10.68], [2.19, 7.03, 5.91], [2.68, 10.47, 0.64], [2.28, 10.23, 4.91], [10.63, 2.96, 11.65], [6.72, 1.43, 5.06], [3.82, 4.65, 13.1], [2.3, 0.15, 1.96], [5.34, 6.51, 3.55], [4.84, 1.21, 4.14], [0.7, 11.32, 0.49], [10.48, 0.92, 12.9], [4.83, 11.93, 4.48], [13.08, 2.34, 12.7], [10.78, 7.08, 11.32], [2.69, 11.44, 11.67], [3.06, 0.19, 12.87], [3.56, 2.4, 0.48], [11.87, 12.09, 9.24], [1.02, 6.99, 1.23], [4.51, 10.4, 10.05]], "Si": [[5.93, 9.93, 6.79], [13.1, 9.43, 8.83], [8.04, 11.9, 4.97], [4.8, 7.7, 4.26], [1.79, 4.91, 3.5], [4.32, 5.56, 12.03], [7.26, 9.38, 10.43], [6.2, 12.05, 1.56], [12.7, 8.27, 5.01], [8.05, 5.24, 5.58], [10.59, 9.03, 5.92], [0.55, 11.14, 7.35], [3.39, 10.45, 12.53], [9.8, 7.84, 7.89], [6.34, 4.06, 6.68], [7.11, 11.67, 11.03], [9.9, 7.08, 12.53], [10.65, 3.8, 3.29], [6.13, 8.45, 8.58], [3.66, 0.08, 6.93], [0.01, 9.44, 3.01], [11.87, 4.25, 5.23], [13.11, 7.99, 1.15], [11.37, 11.68, 11.87], [2.1, 10.5, 3.46], [0.27, 2.53, 5.56], [8.81, 11.58, 8.96], [0.97, 2.28, 11.7], [8.98, 9.17, 0.02], [0.04, 1.83, 7.73], [3.08, 1.63, 12.5], [8.43, 4.6, 3.36], [9.95, 4.26, 6.59], [6.3, 0.56, 10.15], [11.19, 6.66, 1.21], [6.75, 8.75, 12.65], [10.25, 3.68, 8.89], [8.82, 9.69, 4.44], [3.92, 7.79, 8.45], [3.43, 10.02, 9.1], [11.65, 9.7, 10.68], [9.43, 10.1, 2.19], [9.48, 0.44, 4.43], [7.06, 1.88, 6.45], [3.65, 8.93, 2.61], [8.51, 12.09, 1.34], [1.51, 0.0, 8.07], [10.9, 1.55, 7.99], [7.3, 11.75, 7.18], [3.47, 1.05, 4.73], [5.94, 0.37, 7.82], [2.07, 12.91, 3.37], [2.46, 3.22, 5.04], [4.4, 1.92, 10.59], [6.06, 11.4, 3.81], [10.81, 12.45, 8.27], [11.48, 12.46, 4.39], [6.5, 9.24, 4.64], [11.57, 11.0, 2.54], [8.3, 3.99, 10.24], [3.65, 6.92, 6.21], [7.73, 2.0, 11.3], [3.76, 10.94, 7.01], [9.07, 11.45, 12.38], [0.02, 0.74, 4.0], [0.86, 4.01, 1.55], [7.74, 6.82, 8.59], [13.11, 6.05, 4.42], [4.65, 4.27, 10.09], [8.31, 5.37, 12.22], [9.42, 1.96, 6.21], [9.51, 9.42, 9.6], [6.63, 4.75, 8.86], [9.98, 1.62, 11.69], [4.21, 4.62, 5.85], [11.61, 11.22, 6.36], [9.4, 0.84, 2.15], [6.3, 6.45, 12.91], [11.77, 4.41, 1.37], [13.15, 8.51, 12.06], [5.66, 10.83, 12.86], [12.56, 11.95, 0.66]]}}, "density": {"method": "It's an input.", "g_per_cm3": 1.71}, "pressure": {"method": "The static pressure at that density, in r²SCAN+rVV10 by our DFT code.", "known_error": "It was within 1.5 GPa of VASP's in 19 films. It depends on the quench, and isn't a prediction of a deposited film's stress.", "gpa": 0.5}, "thermal_conductivity": {"method": "Calculated by the harmonic theory of Allen and Feldman, in r²SCAN+rVV10 without spin, by our plane-wave PAW DFT code. That relaxed the cell's atoms again at its volume, to 0.003 eV/Å, and found its force constants by perturbation theory, at 500 eV and the k-point (¼, ¼, ¼). They were interpolated to 4×4×4 wavevectors. The long-ranged forces of the Born charges are left out in this cell, and the levels there are smeared by 0.05 eV. A mode's diffusivity sums its couplings to the others by the heat flux, and we gave that sum's delta function a Gaussian's standard deviation of 1.1 meV, which is four spacings of the lower half of the modes. The modes have Bose–Einstein statistics, and the structure is frozen at every temperature. Anharmonicity, the long free paths of sound waves, any electrons' heat and a film's interfaces are left out.", "known_error": "It failed its check, and can read far too low. For 17 films of silicon nitride, silicon and carbon at room temperature, it gave a median 0.7 of the measured value, and 0.4 to 1.0 for eight in ten. It told them apart no better than one constant does. Hydrogenated silicon came out at a third of the measured value, and a bulk diamond-like carbon at under a tenth. Three carbon films read 0.8 to 1.5 at room temperature, and 0.4 to 0.9 at 100 K.", "at_300_k_w_per_m_k": 0.438, "along_x_y_and_z_at_300_k_w_per_m_k": [0.425, 0.44, 0.449], "by_temperature_w_per_m_k": {"100 K": 0.266, "150 K": 0.339, "200 K": 0.386, "250 K": 0.417, "300 K": 0.438, "400 K": 0.463, "500 K": 0.476, "600 K": 0.484}, "notes_on_the_results": {"cautions": ["Its response to a field was very uneven, or off by over 10% by the program's estimate, so it was run again without the field."]}}, "run_times": ["r²SCAN+rVV10 relaxation, perturbation theory with a field and Allen–Feldman sums in our DFT code (144 atoms): 2,252 s on 16 vCPUs (AMD EPYC).", "r²SCAN+rVV10 relaxation, perturbation theory and Allen–Feldman sums in our DFT code (144 atoms): 2,584 s on 16 vCPUs (AMD EPYC)."]}